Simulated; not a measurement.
{"formula": "TiTa3Al2C2", "space_group": "P3m1", "property": "plasma frequency and Fermi velocity", "method": {"name": "r²SCAN", "program": "The DFT code and BoltzTraP2 26.3.1", "known_error": "In our tests on 28 metals, its plasma frequencies missed the measured ones by 13% in the median and were mostly too high, most of all in the magnets Fe and FeSn, at 1.7 and 2.6 times the measured."}, "notes": ["BoltzTraP2 interpolated the bands from 181 irreducible k-points. The sums over the Fermi surface are at 300 K, without spin–orbit coupling. The plasma frequency is Drude's, unscreened. All electrons are taken to have one mean free path λ, which isn't calculated. Correlations that make electrons heavier are left out."], "structure": {"cell": {"a": 3.065, "c": 13.911}, "sites": [["Ti", "1a", 0, 0, 0], ["Ta", "1a", 0, 0, 0.3229], ["Ta", "1b", "1/3", "2/3", 0.5037], ["Ta", "1b", "1/3", "2/3", 0.8257], ["Al", "1a", 0, 0, 0.6647], ["Al", "1b", "1/3", "2/3", 0.1609], ["C", "1c", "2/3", "1/3", 0.4131], ["C", "1c", "2/3", "1/3", 0.9174]], "relaxed_in": "r²SCAN", "starting_structure": "a calculated one from the Open Quantum Materials Database"}, "values": {"plasma_frequency_eV": 3.88, "rms_fermi_velocity_1e5_m_per_s": 4.9, "resistivity_times_mean_free_path_1e-16_ohm_m2": 17.5, "lowest_plasma_frequency_eV": 2.0, "highest_plasma_frequency_eV": 4.53, "resistivity_times_mean_free_path_along_best_axis_1e-16_ohm_m2": 13.2, "resistivity_times_mean_free_path_along_worst_axis_1e-16_ohm_m2": 50.1}, "ground_state": {"method": "r²SCAN", "program": "dft", "energy_above_hull_meV_per_atom": 9, "magnetic_order": "none"}, "notes_on_the_results": {"notes": ["The plasma frequency is 4.53 eV in the ab plane and 2.00 along c, with a root mean square of 3.88. On their own k-mesh, these sums have 0.34 states per eV and atom at the Fermi level.", "The resistivity times λ is 13.2 × 10⁻¹⁶ Ω m² in the ab plane and 50.1 along c, with a harmonic mean of 17.5."]}, "run_times": {"this_property": ["r²SCAN single point with band energies, 2 runs (8 atoms, 441 k-points): 18 s (bands at 100 k-points) and 24 s (bands at 181 k-points) on 4 vCPUs (AMD EPYC).", "r²SCAN single point with band energies (8 atoms, 441 k-points, bands at 320 k-points): 11 s on 16 vCPUs (AMD EPYC).", "BoltzTraP2, band interpolation and Boltzmann transport, 2 runs (8 atoms, 5 bands): 5 s (100 irreducible k-points) and 5 s (181 irreducible k-points) on 4 vCPUs (AMD EPYC).", "Together these used 6.4 vCPU-minutes."]}}